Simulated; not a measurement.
{"formula": "KAgScTe3", "space_group": "P2_1/m", "property": "electric field gradients and quadrupole couplings", "method": {"name": "r²SCAN+rVV10", "program": "dft", "known_error": "In our tests on 74 crystals, 83 quadrupole couplings of various elements lay typically 10% from the measured ones, and within 25% four times in five, though small ones can be far off."}, "notes": ["The gradients are for atoms at rest. Vzz is the tensor's principal value of largest size. A coupling is the size of eQVzz/h, for the isotope's tabulated quadrupole moment Q (Stone, IAEA, INDC(NDS)-0833, 2021). A site's number counts its element's sites in the structure's order.", "Spin–orbit coupling is left out, which can move the gradients at and beside Te. In our tests it moved some heavy elements' by next to nothing, and Bi's in Bi₂Se₃ by over half."], "caution": "Some of these results are doubtful; see the notes after them.", "structure": {"cell": {"a": 9.273, "b": 4.131, "c": 10.355, "beta": 111.02}, "sites": [["K", "2e", 0.2094, 0.25, 0.2548], ["Ag", "2e", 0.0733, 0.25, 0.5993], ["Sc", "2e", 0.6749, 0.25, 0.1504], ["Te", "2e", 0.1182, 0.25, 0.8779], ["Te", "2e", 0.5481, 0.25, 0.8463], ["Te", "2e", 0.7457, 0.25, 0.4497]], "relaxed_in": "r²SCAN+rVV10", "starting_structure": "a calculated one from the Alexandria database"}, "values": {"sites": {"K": {"Vzz_1e21_V_per_m2": -0.47, "asymmetry": 0.18, "isotope": "39K", "quadrupole_coupling_size_MHz": 0.692, "highest_NQR_line_MHz": 0.348}, "Ag": {"Vzz_1e21_V_per_m2": -3.68, "asymmetry": 0.14}, "Sc": {"Vzz_1e21_V_per_m2": -1.67, "asymmetry": 0.73, "Vzz_axis": "at 51° to its shortest bond (to Te)", "isotope": "45Sc", "quadrupole_coupling_size_MHz": 8.87, "highest_NQR_line_MHz": 1.8}, "Te1": {"Vzz_1e21_V_per_m2": -11.8, "asymmetry": 0.94}, "Te2": {"Vzz_1e21_V_per_m2": -15.5, "asymmetry": 0.75}, "Te3": {"Vzz_1e21_V_per_m2": -25.8, "asymmetry": 0.54}}}, "ground_state": {"method": "r²SCAN+rVV10", "program": "dft", "energy_above_hull_meV_per_atom": 38, "magnetic_order": "none"}, "notes_on_the_results": {"notes": ["At K, Ag, Te1, Te2 and Te3, a coarser mesh of k-points may change the gradient by up to a quarter, or by 0.04 × 10²¹ V/m² where it is small.", "Where the asymmetry is near 1, Vzz's sign and axis say little."]}, "run_times": {"this_property": ["r²SCAN+rVV10 single point with electric field gradients, 2 runs (12 atoms): 30 s (240 k-points) and 33 s (546 k-points) on 16 vCPUs (Intel Xeon)."]}}